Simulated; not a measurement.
{"material": "NiSi on CdS(000-1)", "family": "semiconductors under one contact", "design": {"semiconductor": "CdS", "face": "(000-1)", "contact": "NiSi"}, "name": "NiSi on CdS(000-1)", "semiconductor": "CdS", "semiconductor_face": "(000-1)", "contact": "NiSi", "contact_structure": "MnP type", "contact_space_group": "Pnma", "spin": "none, so any magnetic order is left out", "terminating_element": null, "segregated_element": null, "method": "Periodic cells of alternating semiconductor and contact, each with two interfaces and its own orientation of the contact, which takes the strain. The learned potential PET-MAD chose each cell's endings and arrangement. Our DFT code then relaxed all but the semiconductor's middle in r²SCAN (PAW, 480 eV). A barrier joins r²SCAN's Fermi level to the bulk's HSE06 band edges through the electrostatic potential in that middle, with spin–orbit coupling in the valence edge. It is the named face's, and the interface energy is the mean of that face's and the opposite one's. The interface energy is against the bulk semiconductor and the strained contact, whose strain energy is the learned potential's, at the chemical potentials given, and against the pure element for any added atoms. A relaxation has settled once its forces are under 0.12 eV/Å and the next step promises under 0.03 eV, or once they are under 0.35 eV/Å and two steps have gained under 0.03 eV.", "check_against_measurements": {"summary": "The calculated electron barriers were compared with 84 published values, for cleanly laid metals and a few silicides on 16 semiconductors, and their difference between two semiconductors under one contact was 0.42 eV off (root mean square), or 0.38 eV without two partly finished cases. Diamond, SiC, GaN and ZnO were then set aside, as their barriers had been 0.6 to 1.2 eV off in separate checks of changing the contact, and on the other eleven it was 0.30 eV off, against 0.58 eV for predicting none, with barriers that were 0.16 eV too low on average, and nearly 0.4 eV on ZnS, ZnTe and CdTe. The difference between two contacts on one III–V crystal was worse than predicting none, and so was that between two nitrides or other such compounds on Si or Ge. On Ge, counting a later comparison, six of the seven contacts that were calculated under 0.35 eV measure 0.49 to 0.60. The ordered alloys, InAs, GaSb, AlSb, AlP, BP, BAs, BeTe, CdSe, the polar faces of CdS, compound contacts on any of these but Si and Ge, hole barriers, interface energies and the effect of changing the face are unchecked.", "properties": {"electron barrier": {"bar": "missed, with an error in a change of 0.42 eV, against a bar of 0.40 and 1.50 for predicting no change, once two partly finished cases are counted", "least_change_taken_as_resolved": "0.45 eV"}}, "failed": {"a barrier's change between two contacts on one III–V crystal": "an error in a change of 0.22 eV, against a bar of 0.40 and 0.17 for predicting no change", "a barrier's change between two nitrides or other such compounds on Si or Ge": "an error in a change of 0.36 eV, against a bar of 0.40 and 0.26 for predicting no change"}}, "notes": ["on this polar face the barrier is rough, as the potential's slope in the semiconductor's middle is followed in a straight line to the face", "every interface is clean and at 0 K; the search lets the outer 3 to 4 Å of each crystal mix, which for a reactive metal can take up most or all of the contact, as that may be only 11 Å thick", "the search is short and can miss the lowest arrangement, and the barriers have no image lowering or band bending", "the k-mesh is shifted to leave out the zone's centre, so states at a band's very edge aren't sampled; a negative barrier means that the Fermi level lies in the band, and its size is rough", "VASP supplied the band edges' small steps from the k-mesh to the true extrema, and the spin–orbit shift", "the search could add or remove outer atoms, so the element that meets the contact needn't be the one that usually ends this face"], "caution": "Some of these results are doubtful; see the notes after them.", "electron_barrier_eV": 0.59, "hole_barrier_eV": 1.58, "hse06_band_gap_eV": 2.16, "interface_energy_J_per_m2": 1.35, "values_are": "means over the cells", "cells_without_a_result": 0, "barrier_standard_error_eV": 0.1, "barrier_standard_error_is": "from the 0.14 eV by which such a contact's cells usually scatter", "chemical_potentials_against_the_elements_eV": {"Cd": -0.81, "S": -0.81, "Ni": -0.48, "Si": -0.48}, "cells": [{"contact_face": "(100)", "contact_strains_percent": [-0.9, -4.9], "area_angstrom2": 105.4, "formula": "Cd48Ni83S56Si72", "electron_barrier_eV": 0.62, "hole_barrier_eV": 1.54, "interface_energy_J_per_m2": 1.32, "rough_electron_barrier_at_the_opposite_face_eV": 0.08, "k_mesh": [4, 4, 1], "largest_force_eV_per_angstrom": 0.088, "relaxation_settled": true, "thickest_mixed_layer_angstrom": 0.0, "contact_atoms": 155, "contact_atoms_over_3.6_angstrom_from_the_semiconductors": 114, "structure_from_the_learned_potential": {"lattice_angstrom": [[8.341, 7.223, 0.0], [-10.426, 3.612, 0.0], [3.66, 2.189, 42.391]], "species": ["Ni", "Ni", "Ni", "Ni", "Ni", "Ni", "Ni", "Ni", "Ni", "Ni", "Ni", "Ni", "Si", "Si", "Si", "Si", "Si", "Si", "Si", "Si", "Si", "Si", "Si", "Si", "Ni", "Ni", "Ni", "Ni", "Ni", "Ni", "Ni", "Ni", "Ni", "Ni", "Ni", "Ni", "S", "S", "S", "S", "S", "S", "S", "Cd", "Cd", "Cd", "Cd", "Cd", "Cd", "Cd", "S", "S", "S", "S", "S", "S", "S", "Cd", "Cd", "Cd", "Cd", "Cd", "Cd", "Cd", "S", "S", "S", "S", "S", "S", "S", "Cd", "Cd", "Cd", "Cd", "Cd", "Cd", "Cd", "S", "S", "S", "S", "S", "S", "S", "Cd", "Cd", "Cd", "Cd", "Cd", "Cd", "Cd", "S", "S", "S", "S", "S", "S", "S", "Cd", "Cd", "Cd", "Cd", "Cd", "Cd", "Cd", "S", "S", "S", "S", "S", "S", "S", "Cd", "Cd", "Cd", "Cd", "Cd", "Cd", "Cd", "S", "S", "S", "S", "S", "S", "S", "Cd", "Cd", "Cd", "Cd", "Cd", "Cd", "S", "S", "S", "S", "S", "S", "S", "Ni", "Ni", "Ni", "Ni", "Ni", "Ni", "Ni", "Ni", "Ni", "Ni", "Ni", "Si", "Si", "Si", "Si", "Si", "Si", "Si", "Si", "Si", "Si", "Si", "Si", "Ni", "Ni", "Ni", "Ni", "Ni", "Ni", "Ni", "Ni", "Ni", "Ni", "Ni", "Ni", "Si", "Si", "Si", "Si", "Si", "Si", "Si", "Si", "Si", "Si", "Si", "Si", "Ni", "Ni", "Ni", "Ni", "Ni", "Ni", "Ni", "Ni", "Ni", "Ni", "Ni", "Ni", "Si", "Si", "Si", "Si", "Si", "Si", "Si", "Si", "Si", "Si", "Si", "Si", "Ni", "Ni", "Ni", "Ni", "Ni", "Ni", "Ni", "Ni", "Ni", "Ni", "Ni", "Ni", "Si", "Si", "Si", "Si", "Si", "Si", "Si", "Si", "Si", "Si", "Si", "Si", "Ni", "Ni", "Ni", "Ni", "Ni", "Ni", "Ni", "Ni", "Ni", "Ni", "Ni", "Ni", "Si", "Si", "Si", "Si", "Si", "Si", "Si", "Si", "Si", "Si", "Si", "Si"], "cartesian_positions_angstrom": [[2.409, 3.787, -15.396], [-1.736, 8.673, -15.381], [3.558, 6.87, -15.275], [-2.759, 5.516, -15.278], [-0.267, 6.498, -15.289], [-9.006, 4.391, -15.226], [4.914, 4.582, -15.284], [-3.784, 2.583, -15.193], [-1.317, 3.429, -15.196], [5.974, 7.619, -15.177], [-6.566, 5.183, -15.121], [0.763, 9.488, -15.111], [1.805, 5.769, -14.406], [-3.432, 7.469, -14.401], [0.702, 2.728, -14.312], [8.002, 6.938, -14.271], [2.788, 8.746, -14.188], [-4.517, 4.5, -14.189], [3.635, 3.41, -13.596], [-0.557, 8.192, -13.574], [-2.311, 2.093, -13.525], [-1.258, 5.205, -13.576], [4.919, 6.204, -13.528], [-7.657, 3.924, -13.317], [1.709, 4.16, -12.837], [-2.543, 8.767, -12.802], [0.419, 6.412, -12.792], [-4.928, 7.806, -12.795], [0.734, 1.066, -12.697], [2.93, 6.924, -12.702], [-3.255, 5.828, -12.69], [-4.31, 2.743, -12.582], [-0.674, 3.278, -12.587], [6.588, 7.377, -12.57], [-5.897, 5.268, -12.551], [1.237, 8.998, -12.537], [-2.555, 3.966, -11.575], [4.631, 7.862, -11.546], [-6.149, 3.404, -11.388], [-2.11, 10.315, -11.326], [1.074, 2.818, -11.262], [-4.652, 6.547, -11.131], [1.385, 7.227, -11.094], [-2.105, 3.639, -9.012], [4.211, 7.284, -9.02], [2.005, 3.571, -8.928], [-2.107, 10.813, -8.828], [-6.248, 3.623, -8.806], [0.105, 7.229, -8.767], [-4.225, 7.223, -8.669], [4.072, 4.871, -8.143], [-2.063, 1.258, -8.093], [-0.048, 4.815, -8.084], [-2.058, 8.363, -8.074], [-8.342, 4.783, -8.053], [-4.159, 4.782, -8.016], [2.179, 8.458, -8.007], [-8.341, 4.816, -5.5], [4.17, 4.816, -5.5], [-4.17, 4.816, -5.5], [-2.085, 8.427, -5.5], [-2.085, 1.204, -5.5], [0.0, 4.816, -5.5], [2.085, 8.427, -5.5], [-6.256, 3.612, -4.666], [-4.17, 7.223, -4.666], [-2.085, 3.612, -4.666], [0.0, 7.223, -4.666], [0.0, 0.0, -4.666], [2.085, 3.612, -4.666], [4.17, 7.223, -4.666], [-6.256, 3.612, -2.112], [-4.17, 7.223, -2.112], [-2.085, 3.612, -2.112], [0.0, 7.223, -2.112], [0.0, 0.0, -2.112], [2.085, 3.612, -2.112], [4.17, 7.223, -2.112], [-8.341, 4.816, -1.277], [4.17, 4.816, -1.277], [-4.17, 4.816, -1.277], [-2.085, 8.427, -1.277], [-2.085, 1.204, -1.277], [0.0, 4.816, -1.277], [2.085, 8.427, -1.277], [-8.341, 4.816, 1.277], [4.17, 4.816, 1.277], [-4.17, 4.816, 1.277], [-2.085, 8.427, 1.277], [-2.085, 1.204, 1.277], [0.0, 4.816, 1.277], [2.085, 8.427, 1.277], [-6.256, 3.612, 2.112], [-4.17, 7.223, 2.112], [-2.085, 3.612, 2.112], [0.0, 7.223, 2.112], [0.0, 0.0, 2.112], [2.085, 3.612, 2.112], [4.17, 7.223, 2.112], [-6.256, 3.612, 4.666], [-4.17, 7.223, 4.666], [-2.085, 3.612, 4.666], [0.0, 7.223, 4.666], [0.0, 0.0, 4.666], [2.085, 3.612, 4.666], [4.17, 7.223, 4.666], [-8.341, 4.816, 5.5], [4.17, 4.816, 5.5], [-4.17, 4.816, 5.5], [-2.085, 8.427, 5.5], [-2.085, 1.204, 5.5], [0.0, 4.816, 5.5], [2.085, 8.427, 5.5], [2.288, 8.386, 8.015], [-2.226, 1.058, 8.03], [0.04, 4.806, 8.034], [-8.414, 4.751, 8.042], [-4.198, 4.926, 8.058], [-2.124, 8.46, 8.065], [4.218, 4.912, 8.078], [-2.105, 3.57, 8.583], [0.058, 7.278, 8.706], [2.127, 3.564, 8.792], [-6.267, 3.608, 8.836], [8.278, 7.237, 9.012], [4.156, 7.186, 9.085], [-4.143, 7.276, 9.077], [-2.165, 3.405, 11.046], [0.267, 7.089, 11.145], [2.055, 3.542, 11.287], [-6.143, 3.555, 11.308], [-0.374, 0.128, 11.543], [-4.05, 7.277, 11.665], [-0.123, 4.709, 11.832], [-4.033, 4.76, 12.061], [-2.65, 1.141, 12.107], [4.038, 4.736, 12.278], [-8.399, 4.694, 12.294], [-1.638, 8.506, 12.323], [2.201, 8.438, 12.492], [0.287, 8.089, 13.83], [4.075, 8.38, 13.874], [-0.674, 5.002, 13.932], [-5.961, 6.957, 13.961], [-1.795, 1.856, 13.966], [-7.159, 3.761, 13.952], [-1.279, 10.102, 14.032], [-3.354, 4.19, 14.069], [-2.216, 7.333, 14.073], [3.04, 5.414, 14.103], [1.97, 2.328, 14.126], [-5.376, 4.916, 14.778], [-0.078, 3.044, 14.794], [2.051, 9.087, 14.782], [1.0, 6.166, 14.811], [-4.215, 7.953, 14.888], [7.19, 7.186, 14.9], [4.242, 6.723, 15.436], [-2.181, 5.51, 15.494], [-3.24, 2.46, 15.535], [3.003, 3.722, 15.61], [-1.068, 8.495, 15.634], [-8.52, 4.223, 15.628], [-0.115, 4.789, 16.462], [-6.406, 3.549, 16.461], [6.132, 5.971, 16.52], [-5.35, 6.604, 16.487], [-1.173, 1.764, 16.494], [0.944, 7.826, 16.507], [3.381, 8.559, 16.538], [-3.934, 4.419, 16.548], [2.398, 5.719, 16.56], [1.283, 2.588, 16.587], [-2.848, 7.418, 16.614], [-1.869, 10.383, 16.656], [-7.087, 5.491, 17.472], [-1.881, 3.712, 17.447], [4.371, 4.916, 17.492], [-0.801, 6.702, 17.491], [5.414, 7.923, 17.487], [0.207, 9.724, 17.538], [0.192, 1.298, 18.238], [-5.022, 3.095, 18.188], [1.261, 4.326, 18.185], [-3.977, 6.104, 18.214], [2.3, 7.334, 18.259], [-2.928, 9.104, 18.288], [-7.046, 3.815, 19.168], [-1.834, 2.01, 19.147], [-6.008, 6.806, 19.146], [-0.786, 4.996, 19.132], [5.465, 6.22, 19.159], [0.26, 8.023, 19.179], [1.957, 2.382, 19.202], [-3.264, 4.167, 19.189], [2.998, 5.382, 19.216], [-2.21, 7.167, 19.218], [4.053, 8.42, 19.227], [-1.174, 10.207, 19.256], [-5.288, 4.878, 20.127], [-0.074, 3.076, 20.126], [-4.259, 7.885, 20.135], [0.961, 6.083, 20.129], [7.212, 7.306, 20.159], [2.018, 9.11, 20.151], [-8.424, 4.29, 20.895], [-3.197, 2.481, 20.892], [3.043, 3.681, 20.875], [-2.161, 5.47, 20.863], [4.089, 6.701, 20.888], [-1.126, 8.49, 20.897], [-6.384, 3.585, 21.815], [-1.164, 1.778, 21.818], [-5.347, 6.584, 21.79], [-0.126, 4.778, 21.784], [6.123, 5.98, 21.812], [0.917, 7.79, 21.813], [1.292, 2.608, 21.864], [-3.914, 4.415, 21.856], [2.336, 5.615, 21.862], [-2.877, 7.4, 21.856], [3.39, 8.631, 21.887], [-1.831, 10.426, 21.885], [-7.1, 5.523, 22.78], [-1.879, 3.719, 22.779], [4.363, 4.9, 22.779], [-0.843, 6.697, 22.78], [5.43, 7.92, 22.813], [0.211, 9.716, 22.812], [0.219, 1.298, 23.551], [-4.999, 3.135, 23.545], [1.221, 4.314, 23.528], [-3.985, 6.116, 23.528], [2.296, 7.31, 23.55], [-2.932, 9.087, 23.54], [-7.034, 3.846, 24.45], [-1.809, 2.049, 24.462], [-6.011, 6.819, 24.46], [-0.802, 5.007, 24.48], [5.454, 6.178, 24.447], [0.238, 7.972, 24.466], [1.965, 2.409, 24.514], [-3.239, 4.213, 24.522], [2.982, 5.354, 24.512], [-2.22, 7.15, 24.523], [4.047, 8.43, 24.519], [-1.185, 10.17, 24.52], [-5.25, 4.922, 25.467], [-0.047, 3.106, 25.467], [-4.243, 7.84, 25.468], [0.961, 6.043, 25.46], [7.196, 7.316, 25.424], [1.966, 9.104, 25.429], [-8.465, 4.302, 26.145], [-3.177, 2.554, 26.193], [3.039, 3.676, 26.204], [-2.161, 5.478, 26.246], [4.039, 6.713, 26.138], [-1.153, 8.423, 26.196]]}, "structure_relaxed_in_r2scan": {"lattice_angstrom": [[8.341, 7.223, 0.0], [-10.426, 3.612, 0.0], [3.669, 2.176, 42.377]], "species": ["Ni", "Ni", "Ni", "Ni", "Ni", "Ni", "Ni", "Ni", "Ni", "Ni", "Ni", "Ni", "Si", "Si", "Si", "Si", "Si", "Si", "Si", "Si", "Si", "Si", "Si", "Si", "Ni", "Ni", "Ni", "Ni", "Ni", "Ni", "Ni", "Ni", "Ni", "Ni", "Ni", "Ni", "S", "S", "S", "S", "S", "S", "S", "Cd", "Cd", "Cd", "Cd", "Cd", "Cd", "Cd", "S", "S", "S", "S", "S", "S", "S", "Cd", "Cd", "Cd", "Cd", "Cd", "Cd", "Cd", "S", "S", "S", "S", "S", "S", "S", "Cd", "Cd", "Cd", "Cd", "Cd", "Cd", "Cd", "S", "S", "S", "S", "S", "S", "S", "Cd", "Cd", "Cd", "Cd", "Cd", "Cd", "Cd", "S", "S", "S", "S", "S", "S", "S", "Cd", "Cd", "Cd", "Cd", "Cd", "Cd", "Cd", "S", "S", "S", "S", "S", "S", "S", "Cd", "Cd", "Cd", "Cd", "Cd", "Cd", "Cd", "S", "S", "S", "S", "S", "S", "S", "Cd", "Cd", "Cd", "Cd", "Cd", "Cd", "S", "S", "S", "S", "S", "S", "S", "Ni", "Ni", "Ni", "Ni", "Ni", "Ni", "Ni", "Ni", "Ni", "Ni", "Ni", "Si", "Si", "Si", "Si", "Si", "Si", "Si", "Si", "Si", "Si", "Si", "Si", "Ni", "Ni", "Ni", "Ni", "Ni", "Ni", "Ni", "Ni", "Ni", "Ni", "Ni", "Ni", "Si", "Si", "Si", "Si", "Si", "Si", "Si", "Si", "Si", "Si", "Si", "Si", "Ni", "Ni", "Ni", "Ni", "Ni", "Ni", "Ni", "Ni", "Ni", "Ni", "Ni", "Ni", "Si", "Si", "Si", "Si", "Si", "Si", "Si", "Si", "Si", "Si", "Si", "Si", "Ni", "Ni", "Ni", "Ni", "Ni", "Ni", "Ni", "Ni", "Ni", "Ni", "Ni", "Ni", "Si", "Si", "Si", "Si", "Si", "Si", "Si", "Si", "Si", "Si", "Si", "Si", "Ni", "Ni", "Ni", "Ni", "Ni", "Ni", "Ni", "Ni", "Ni", "Ni", "Ni", "Ni", "Si", "Si", "Si", "Si", "Si", "Si", "Si", "Si", "Si", "Si", "Si", "Si"], "cartesian_positions_angstrom": [[2.415, 3.769, -15.38], [-1.722, 8.672, -15.366], [3.544, 6.865, -15.275], [-2.762, 5.529, -15.272], [-0.276, 6.475, -15.275], [-9.008, 4.398, -15.22], [4.917, 4.594, -15.269], [-3.788, 2.586, -15.168], [-1.322, 3.441, -15.196], [5.964, 7.612, -15.173], [-6.568, 5.173, -15.095], [0.77, 9.5, -15.082], [1.787, 5.763, -14.414], [-3.441, 7.484, -14.403], [0.684, 2.723, -14.305], [7.992, 6.95, -14.284], [2.782, 8.739, -14.193], [-4.516, 4.513, -14.193], [3.676, 3.398, -13.588], [-0.519, 8.164, -13.569], [-2.302, 2.094, -13.515], [-1.265, 5.187, -13.557], [4.915, 6.222, -13.522], [-7.662, 3.927, -13.294], [1.748, 4.133, -12.864], [-2.489, 8.779, -12.827], [0.408, 6.369, -12.782], [-4.911, 7.853, -12.792], [0.737, 1.045, -12.694], [2.915, 6.922, -12.719], [-3.27, 5.849, -12.707], [-4.34, 2.75, -12.577], [-0.667, 3.262, -12.6], [6.593, 7.383, -12.602], [-5.866, 5.232, -12.554], [1.275, 8.998, -12.541], [-2.579, 3.955, -11.568], [4.612, 7.888, -11.554], [-6.194, 3.414, -11.36], [-2.131, 10.302, -11.327], [1.109, 2.828, -11.279], [-4.648, 6.586, -11.13], [1.38, 7.182, -11.084], [-2.107, 3.63, -9.018], [4.188, 7.279, -9.04], [2.005, 3.588, -8.962], [-2.108, 10.823, -8.836], [-6.256, 3.632, -8.791], [0.088, 7.228, -8.79], [-4.215, 7.231, -8.687], [4.07, 4.871, -8.137], [-2.077, 1.248, -8.088], [-0.055, 4.815, -8.079], [-2.056, 8.369, -8.068], [-8.356, 4.799, -8.048], [-4.156, 4.788, -8.013], [2.166, 8.459, -8.004], [-8.341, 4.816, -5.5], [4.17, 4.816, -5.5], [-4.17, 4.816, -5.5], [-2.085, 8.427, -5.5], [-2.085, 1.204, -5.5], [0.0, 4.816, -5.5], [2.085, 8.427, -5.5], [-6.256, 3.612, -4.666], [-4.17, 7.223, -4.666], [-2.085, 3.612, -4.666], [0.0, 7.223, -4.666], [0.0, 0.0, -4.666], [2.085, 3.612, -4.666], [4.17, 7.223, -4.666], [-6.256, 3.612, -2.112], [-4.17, 7.223, -2.112], [-2.085, 3.612, -2.112], [0.0, 7.223, -2.112], [0.0, 0.0, -2.112], [2.085, 3.612, -2.112], [4.17, 7.223, -2.112], [-8.341, 4.816, -1.277], [4.17, 4.816, -1.277], [-4.17, 4.816, -1.277], [-2.085, 8.427, -1.277], [-2.085, 1.204, -1.277], [0.0, 4.816, -1.277], [2.085, 8.427, -1.277], [-8.341, 4.816, 1.277], [4.17, 4.816, 1.277], [-4.17, 4.816, 1.277], [-2.085, 8.427, 1.277], [-2.085, 1.204, 1.277], [0.0, 4.816, 1.277], [2.085, 8.427, 1.277], [-6.256, 3.612, 2.112], [-4.17, 7.223, 2.112], [-2.085, 3.612, 2.112], [0.0, 7.223, 2.112], [0.0, 0.0, 2.112], [2.085, 3.612, 2.112], [4.17, 7.223, 2.112], [-6.256, 3.612, 4.666], [-4.17, 7.223, 4.666], [-2.085, 3.612, 4.666], [0.0, 7.223, 4.666], [0.0, 0.0, 4.666], [2.085, 3.612, 4.666], [4.17, 7.223, 4.666], [-8.341, 4.816, 5.5], [4.17, 4.816, 5.5], [-4.17, 4.816, 5.5], [-2.085, 8.427, 5.5], [-2.085, 1.204, 5.5], [0.0, 4.816, 5.5], [2.085, 8.427, 5.5], [2.272, 8.386, 8.032], [-2.209, 1.051, 8.042], [0.047, 4.811, 8.046], [-8.408, 4.744, 8.051], [-4.202, 4.921, 8.074], [-2.117, 8.458, 8.079], [4.231, 4.909, 8.085], [-2.098, 3.564, 8.551], [0.057, 7.27, 8.738], [2.139, 3.564, 8.773], [-6.268, 3.602, 8.846], [8.284, 7.231, 9.015], [4.158, 7.186, 9.089], [-4.142, 7.273, 9.075], [-2.148, 3.367, 11.018], [0.257, 7.055, 11.197], [2.085, 3.518, 11.275], [-6.148, 3.549, 11.342], [-0.389, 0.104, 11.577], [-4.023, 7.259, 11.693], [-0.109, 4.656, 11.811], [-4.011, 4.733, 12.007], [-2.648, 1.129, 12.107], [4.05, 4.699, 12.307], [-8.404, 4.69, 12.298], [-1.642, 8.504, 12.31], [2.199, 8.415, 12.505], [0.302, 8.053, 13.872], [4.058, 8.391, 13.915], [-0.668, 4.967, 13.936], [-5.949, 6.939, 14.005], [-1.819, 1.845, 13.988], [-7.167, 3.769, 13.975], [-1.278, 10.048, 14.052], [-3.382, 4.221, 14.078], [-2.208, 7.325, 14.081], [3.033, 5.393, 14.12], [1.952, 2.306, 14.166], [-5.381, 4.903, 14.794], [-0.093, 3.022, 14.798], [2.024, 9.097, 14.797], [0.982, 6.117, 14.813], [-4.2, 7.932, 14.894], [7.203, 7.182, 14.879], [4.232, 6.717, 15.454], [-2.165, 5.495, 15.494], [-3.237, 2.482, 15.54], [3.005, 3.699, 15.634], [-1.053, 8.464, 15.651], [-8.514, 4.191, 15.649], [-0.114, 4.766, 16.486], [-6.404, 3.552, 16.468], [6.137, 5.971, 16.509], [-5.358, 6.589, 16.503], [-1.182, 1.752, 16.499], [0.946, 7.787, 16.506], [3.378, 8.577, 16.537], [-3.933, 4.418, 16.573], [2.388, 5.686, 16.57], [1.276, 2.555, 16.6], [-2.851, 7.406, 16.634], [-1.869, 10.36, 16.658], [-7.096, 5.474, 17.492], [-1.884, 3.705, 17.464], [4.377, 4.911, 17.493], [-0.807, 6.675, 17.509], [5.399, 7.917, 17.496], [0.213, 9.698, 17.552], [0.189, 1.273, 18.245], [-5.022, 3.078, 18.202], [1.269, 4.294, 18.199], [-3.977, 6.096, 18.231], [2.308, 7.322, 18.252], [-2.936, 9.097, 18.289], [-7.049, 3.795, 19.187], [-1.834, 2.002, 19.155], [-6.013, 6.794, 19.154], [-0.784, 4.975, 19.148], [5.459, 6.209, 19.17], [0.264, 8.003, 19.189], [1.958, 2.353, 19.229], [-3.261, 4.156, 19.212], [3.006, 5.372, 19.228], [-2.207, 7.159, 19.242], [4.055, 8.404, 19.261], [-1.172, 10.186, 19.281], [-5.296, 4.869, 20.134], [-0.067, 3.057, 20.13], [-4.265, 7.873, 20.137], [0.973, 6.066, 20.13], [7.212, 7.289, 20.156], [2.02, 9.094, 20.154], [-8.428, 4.277, 20.906], [-3.199, 2.471, 20.897], [3.04, 3.676, 20.878], [-2.159, 5.464, 20.868], [4.084, 6.687, 20.892], [-1.126, 8.475, 20.902], [-6.391, 3.57, 21.819], [-1.168, 1.762, 21.815], [-5.349, 6.576, 21.795], [-0.125, 4.768, 21.779], [6.119, 5.973, 21.817], [0.913, 7.777, 21.811], [1.293, 2.595, 21.88], [-3.912, 4.404, 21.86], [2.336, 5.601, 21.881], [-2.879, 7.384, 21.863], [3.39, 8.612, 21.896], [-1.832, 10.404, 21.893], [-7.1, 5.509, 22.781], [-1.877, 3.7, 22.773], [4.365, 4.886, 22.784], [-0.839, 6.679, 22.782], [5.431, 7.904, 22.815], [0.209, 9.695, 22.816], [0.214, 1.278, 23.55], [-4.996, 3.117, 23.541], [1.222, 4.298, 23.536], [-3.984, 6.103, 23.533], [2.291, 7.301, 23.551], [-2.928, 9.071, 23.539], [-7.032, 3.828, 24.433], [-1.814, 2.035, 24.448], [-6.013, 6.805, 24.433], [-0.804, 4.988, 24.451], [5.459, 6.169, 24.434], [0.236, 7.962, 24.457], [1.961, 2.386, 24.513], [-3.24, 4.197, 24.51], [2.984, 5.354, 24.512], [-2.219, 7.139, 24.514], [4.045, 8.414, 24.511], [-1.186, 10.159, 24.518], [-5.246, 4.91, 25.465], [-0.05, 3.096, 25.464], [-4.239, 7.827, 25.462], [0.952, 6.033, 25.455], [7.19, 7.304, 25.426], [1.967, 9.096, 25.427], [-8.447, 4.283, 26.135], [-3.189, 2.545, 26.183], [3.046, 3.664, 26.183], [-2.151, 5.465, 26.22], [4.059, 6.692, 26.127], [-1.16, 8.413, 26.188]]}}, {"contact_face": "(010)", "contact_strains_percent": [-0.9, -6.4], "area_angstrom2": 105.4, "formula": "Cd49Ni62S59Si58", "electron_barrier_eV": 0.56, "hole_barrier_eV": 1.61, "interface_energy_J_per_m2": 1.37, "rough_electron_barrier_at_the_opposite_face_eV": -0.08, "k_mesh": [4, 4, 1], "largest_force_eV_per_angstrom": 0.089, "relaxation_settled": true, "thickest_mixed_layer_angstrom": 0.3, "contact_atoms": 120, "contact_atoms_over_3.6_angstrom_from_the_semiconductors": 70, "structure_from_the_learned_potential": {"lattice_angstrom": [[8.341, 7.223, 0.0], [-10.426, 3.612, 0.0], [0.806, 0.923, 39.327]], "species": ["Ni", "Ni", "Si", "Ni", "Si", "Ni", "Si", "Si", "Si", "Si", "Ni", "Si", "Ni", "Si", "Ni", "Ni", "Si", "Si", "Ni", "Ni", "Ni", "Ni", "Ni", "Ni", "Ni", "Si", "Ni", "Si", "Si", "Si", "Si", "S", "S", "S", "S", "S", "S", "S", "S", "Cd", "Cd", "Cd", "Cd", "Cd", "Cd", "Cd", "S", "S", "S", "S", "S", "S", "S", "Cd", "Cd", "Cd", "Cd", "Cd", "Cd", "Cd", "S", "S", "S", "S", "S", "S", "S", "Cd", "Cd", "Cd", "Cd", "Cd", "Cd", "Cd", "S", "S", "S", "S", "S", "S", "S", "Cd", "Cd", "Cd", "Cd", "Cd", "Cd", "Cd", "S", "S", "S", "S", "S", "S", "S", "Cd", "Cd", "Cd", "Cd", "Cd", "Cd", "Cd", "S", "S", "S", "S", "S", "S", "S", "Cd", "Cd", "Cd", "Cd", "Cd", "Cd", "Cd", "S", "S", "S", "S", "S", "S", "S", "Cd", "Cd", "Cd", "Cd", "Cd", "Cd", "S", "S", "S", "S", "S", "S", "S", "Cd", "Si", "Ni", "Ni", "Si", "Ni", "Ni", "Ni", "Si", "Ni", "S", "S", "Si", "Si", "Si", "Si", "Ni", "Si", "Si", "Ni", "Ni", "Si", "Ni", "Ni", "Ni", "Ni", "Si", "Ni", "Ni", "Ni", "Ni", "Ni", "Ni", "Ni", "Ni", "Ni", "Si", "Si", "Si", "Si", "Si", "Si", "Si", "Si", "Si", "Si", "Si", "Si", "Si", "Si", "Si", "Si", "Ni", "Ni", "Ni", "Ni", "Ni", "Ni", "Ni", "Ni", "Ni", "Ni", "Ni", "Ni", "Ni", "Ni", "Ni", "Ni", "Si", "Si", "Si", "Si", "Si", "Si", "Si", "Si", "Si", "Si", "Si", "Si", "Si", "Si", "Si", "Si", "Ni", "Ni", "Ni", "Ni", "Ni", "Ni", "Ni", "Ni"], "cartesian_positions_angstrom": [[-4.482, 1.937, -14.639], [2.397, 7.075, -14.612], [-7.215, 6.123, -14.606], [2.215, 4.582, -14.602], [4.715, 7.058, -14.6], [-9.692, 3.633, -14.56], [-1.232, 1.588, -14.58], [-4.826, 7.976, -14.562], [0.364, 6.025, -14.566], [-6.35, 3.292, -14.559], [-2.936, 6.4, -14.522], [-1.916, 4.314, -14.52], [0.871, 2.481, -14.499], [-0.242, 8.839, -14.495], [-4.272, 4.363, -14.454], [-2.651, 8.815, -14.406], [7.483, 6.99, -12.968], [-4.555, 6.173, -12.946], [3.976, 3.871, -12.919], [-2.748, 1.093, -12.901], [0.52, 7.49, -12.824], [-6.39, 4.91, -12.827], [-0.989, 5.415, -12.767], [5.628, 5.754, -12.751], [-7.653, 2.804, -12.734], [-8.77, 4.802, -12.729], [-0.952, 2.954, -12.731], [3.066, 6.035, -12.728], [1.069, 4.035, -12.716], [-1.883, 7.545, -12.64], [-3.896, 3.067, -12.613], [-5.787, 3.222, -11.409], [-2.315, 4.11, -11.383], [2.581, 2.92, -11.377], [4.433, 7.15, -11.379], [1.261, 5.891, -11.362], [-3.811, 7.539, -11.347], [-0.12, 1.066, -11.318], [-0.557, 8.773, -11.274], [0.017, 7.325, -9.039], [-6.159, 3.579, -8.883], [-2.053, 3.626, -8.848], [2.05, 3.6, -8.854], [4.187, 7.193, -8.818], [0.054, 0.032, -8.83], [-4.137, 7.234, -8.751], [0.012, 4.892, -8.112], [4.163, 4.781, -8.075], [-2.067, 1.222, -8.075], [2.108, 8.401, -8.071], [-8.251, 4.781, -8.074], [-2.064, 8.474, -8.049], [-4.137, 4.835, -8.043], [-8.341, 4.816, -5.5], [4.17, 4.816, -5.5], [-4.17, 4.816, -5.5], [-2.085, 8.427, -5.5], [-2.085, 1.204, -5.5], [0.0, 4.816, -5.5], [2.085, 8.427, -5.5], [-6.256, 3.612, -4.666], [-4.17, 7.223, -4.666], [-2.085, 3.612, -4.666], [0.0, 7.223, -4.666], [0.0, 0.0, -4.666], [2.085, 3.612, -4.666], [4.17, 7.223, -4.666], [-6.256, 3.612, -2.112], [-4.17, 7.223, -2.112], [-2.085, 3.612, -2.112], [0.0, 7.223, -2.112], [0.0, 0.0, -2.112], [2.085, 3.612, -2.112], [4.17, 7.223, -2.112], [-8.341, 4.816, -1.277], [4.17, 4.816, -1.277], [-4.17, 4.816, -1.277], [-2.085, 8.427, -1.277], [-2.085, 1.204, -1.277], [0.0, 4.816, -1.277], [2.085, 8.427, -1.277], [-8.341, 4.816, 1.277], [4.17, 4.816, 1.277], [-4.17, 4.816, 1.277], [-2.085, 8.427, 1.277], [-2.085, 1.204, 1.277], [0.0, 4.816, 1.277], [2.085, 8.427, 1.277], [-6.256, 3.612, 2.112], [-4.17, 7.223, 2.112], [-2.085, 3.612, 2.112], [0.0, 7.223, 2.112], [0.0, 0.0, 2.112], [2.085, 3.612, 2.112], [4.17, 7.223, 2.112], [-6.256, 3.612, 4.666], [-4.17, 7.223, 4.666], [-2.085, 3.612, 4.666], [0.0, 7.223, 4.666], [0.0, 0.0, 4.666], [2.085, 3.612, 4.666], [4.17, 7.223, 4.666], [-8.341, 4.816, 5.5], [4.17, 4.816, 5.5], [-4.17, 4.816, 5.5], [-2.085, 8.427, 5.5], [-2.085, 1.204, 5.5], [0.0, 4.816, 5.5], [2.085, 8.427, 5.5], [3.978, 4.691, 8.021], [-2.076, 8.508, 8.021], [0.115, 4.702, 8.038], [-2.083, 1.14, 8.03], [2.058, 8.474, 8.037], [-4.198, 4.776, 8.056], [-8.35, 4.917, 8.108], [-4.19, 7.264, 8.718], [4.127, 7.154, 8.76], [-0.025, 7.188, 8.773], [-2.074, 3.568, 8.786], [-6.274, 3.606, 8.962], [-0.015, 0.018, 8.992], [2.059, 3.602, 9.128], [-3.797, 7.337, 11.144], [4.213, 7.105, 11.22], [0.068, 7.171, 11.244], [-2.158, 3.428, 11.279], [-0.143, 0.222, 11.538], [-6.154, 3.763, 11.542], [-3.976, 5.012, 12.024], [2.115, 8.343, 12.164], [-8.328, 4.912, 12.16], [-1.837, 8.527, 12.314], [-0.216, 4.861, 12.309], [-2.372, 1.178, 12.391], [4.753, 4.907, 12.636], [2.052, 3.674, 13.154], [-1.264, 5.379, 14.2], [-3.573, 5.158, 14.233], [-2.176, 9.8, 14.227], [2.397, 7.619, 14.245], [-9.022, 4.814, 14.239], [-2.264, 7.391, 14.264], [3.377, 5.597, 14.294], [-4.214, 8.732, 14.349], [4.768, 7.992, 14.376], [-0.391, 2.436, 14.449], [-5.447, 3.957, 14.516], [-4.908, 2.112, 15.708], [1.75, 5.055, 15.779], [-1.026, 8.618, 15.824], [0.103, 0.492, 15.887], [-0.135, 6.506, 15.85], [-3.622, 6.77, 15.911], [2.483, 2.273, 15.889], [-0.383, 4.061, 15.926], [-5.625, 5.738, 15.99], [-2.734, 4.057, 15.969], [6.439, 6.694, 16.012], [1.273, 8.531, 16.01], [-1.834, 1.967, 16.034], [-7.051, 3.797, 16.051], [4.177, 6.711, 16.091], [4.994, 4.62, 16.172], [-3.743, 2.8, 17.632], [-8.951, 4.618, 17.685], [-2.136, 7.334, 17.638], [3.059, 5.483, 17.72], [3.238, 7.977, 17.756], [-1.95, 9.785, 17.714], [-3.532, 5.274, 17.75], [1.648, 3.485, 17.625], [-0.364, 2.469, 17.715], [-5.574, 4.261, 17.757], [1.217, 6.94, 17.657], [-3.943, 8.78, 17.757], [5.632, 7.985, 17.759], [0.381, 9.782, 17.7], [-1.143, 5.308, 17.659], [-6.438, 6.986, 17.744], [-2.739, 4.007, 19.462], [2.443, 2.214, 19.451], [-1.173, 8.521, 19.456], [4.052, 6.712, 19.469], [-5.116, 2.332, 19.457], [0.112, 0.502, 19.476], [-3.531, 6.829, 19.462], [1.646, 5.007, 19.456], [-1.749, 1.983, 19.496], [-6.988, 3.785, 19.501], [-0.196, 6.486, 19.442], [5.03, 4.678, 19.451], [-0.381, 4.027, 19.463], [-5.58, 5.825, 19.51], [1.198, 8.529, 19.448], [6.422, 6.734, 19.509], [-3.719, 2.805, 21.228], [-8.922, 4.594, 21.25], [-2.148, 7.316, 21.238], [3.052, 5.502, 21.217], [3.224, 7.972, 21.209], [-1.966, 9.771, 21.243], [-3.541, 5.274, 21.238], [1.689, 3.454, 21.234], [-0.328, 2.456, 21.232], [-5.565, 4.262, 21.247], [1.194, 6.966, 21.22], [-3.998, 8.766, 21.24], [5.573, 7.991, 21.233], [0.387, 9.766, 21.231], [-1.176, 5.278, 21.223], [-6.376, 7.088, 21.249], [-2.735, 4.048, 22.996], [2.472, 2.201, 23.014], [-1.158, 8.54, 23.04], [4.002, 6.724, 22.98], [-5.109, 2.329, 22.996], [0.101, 0.462, 23.037], [-3.531, 6.817, 23.035], [1.649, 5.003, 23.0], [-1.754, 1.977, 22.967], [-6.979, 3.78, 22.987], [-0.216, 6.486, 22.996], [5.023, 4.694, 23.012], [-0.369, 4.017, 22.99], [-5.56, 5.817, 23.011], [1.209, 8.523, 22.976], [6.388, 6.742, 22.982]]}, "structure_relaxed_in_r2scan": {"lattice_angstrom": [[8.341, 7.223, 0.0], [-10.426, 3.612, 0.0], [0.821, 0.907, 39.293]], "species": ["Ni", "Ni", "Si", "Ni", "Si", "Ni", "Si", "Si", "Si", "Si", "Ni", "Si", "Ni", "Si", "Ni", "Ni", "Si", "Si", "Ni", "Ni", "Ni", "Ni", "Ni", "Ni", "Ni", "Si", "Ni", "Si", "Si", "Si", "Si", "S", "S", "S", "S", "S", "S", "S", "S", "Cd", "Cd", "Cd", "Cd", "Cd", "Cd", "Cd", "S", "S", "S", "S", "S", "S", "S", "Cd", "Cd", "Cd", "Cd", "Cd", "Cd", "Cd", "S", "S", "S", "S", "S", "S", "S", "Cd", "Cd", "Cd", "Cd", "Cd", "Cd", "Cd", "S", "S", "S", "S", "S", "S", "S", "Cd", "Cd", "Cd", "Cd", "Cd", "Cd", "Cd", "S", "S", "S", "S", "S", "S", "S", "Cd", "Cd", "Cd", "Cd", "Cd", "Cd", "Cd", "S", "S", "S", "S", "S", "S", "S", "Cd", "Cd", "Cd", "Cd", "Cd", "Cd", "Cd", "S", "S", "S", "S", "S", "S", "S", "Cd", "Cd", "Cd", "Cd", "Cd", "Cd", "S", "S", "S", "S", "S", "S", "S", "Cd", "Si", "Ni", "Ni", "Si", "Ni", "Ni", "Ni", "Si", "Ni", "S", "S", "Si", "Si", "Si", "Si", "Ni", "Si", "Si", "Ni", "Ni", "Si", "Ni", "Ni", "Ni", "Ni", "Si", "Ni", "Ni", "Ni", "Ni", "Ni", "Ni", "Ni", "Ni", "Ni", "Si", "Si", "Si", "Si", "Si", "Si", "Si", "Si", "Si", "Si", "Si", "Si", "Si", "Si", "Si", "Si", "Ni", "Ni", "Ni", "Ni", "Ni", "Ni", "Ni", "Ni", "Ni", "Ni", "Ni", "Ni", "Ni", "Ni", "Ni", "Ni", "Si", "Si", "Si", "Si", "Si", "Si", "Si", "Si", "Si", "Si", "Si", "Si", "Si", "Si", "Si", "Si", "Ni", "Ni", "Ni", "Ni", "Ni", "Ni", "Ni", "Ni"], "cartesian_positions_angstrom": [[-4.538, 1.951, -14.646], [2.364, 7.102, -14.621], [-7.228, 6.156, -14.611], [2.182, 4.605, -14.615], [4.703, 7.11, -14.609], [-9.707, 3.649, -14.592], [-1.225, 1.599, -14.575], [-4.838, 8.003, -14.55], [0.347, 6.036, -14.586], [-6.369, 3.312, -14.569], [-2.957, 6.411, -14.544], [-1.901, 4.352, -14.516], [0.869, 2.493, -14.502], [-0.224, 8.874, -14.521], [-4.27, 4.366, -14.461], [-2.642, 8.817, -14.387], [7.453, 6.979, -12.977], [-4.586, 6.18, -12.954], [3.957, 3.875, -12.949], [-2.747, 1.142, -12.926], [0.499, 7.516, -12.83], [-6.412, 4.902, -12.833], [-0.949, 5.434, -12.747], [5.534, 5.822, -12.786], [-7.625, 2.805, -12.714], [-8.759, 4.798, -12.742], [-0.953, 2.979, -12.733], [3.1, 6.018, -12.782], [1.078, 4.045, -12.724], [-1.878, 7.571, -12.633], [-3.879, 3.08, -12.631], [-5.785, 3.244, -11.4], [-2.296, 4.13, -11.379], [2.541, 2.951, -11.366], [4.4, 7.22, -11.391], [1.279, 5.937, -11.387], [-3.712, 7.374, -11.292], [-0.102, 1.052, -11.328], [-0.542, 8.801, -11.253], [0.033, 7.305, -9.073], [-6.178, 3.56, -8.878], [-2.046, 3.585, -8.872], [2.053, 3.6, -8.854], [4.201, 7.18, -8.84], [0.065, -0.013, -8.883], [-4.131, 7.185, -8.744], [0.005, 4.878, -8.097], [4.174, 4.766, -8.06], [-2.049, 1.191, -8.059], [2.115, 8.378, -8.05], [-8.266, 4.775, -8.058], [-2.058, 8.445, -8.03], [-4.134, 4.783, -8.02], [-8.341, 4.816, -5.5], [4.17, 4.816, -5.5], [-4.17, 4.816, -5.5], [-2.085, 8.427, -5.5], [-2.085, 1.204, -5.5], [0.0, 4.816, -5.5], [2.085, 8.427, -5.5], [-6.256, 3.612, -4.666], [-4.17, 7.223, -4.666], [-2.085, 3.612, -4.666], [0.0, 7.223, -4.666], [0.0, 0.0, -4.666], [2.085, 3.612, -4.666], [4.17, 7.223, -4.666], [-6.256, 3.612, -2.112], [-4.17, 7.223, -2.112], [-2.085, 3.612, -2.112], [0.0, 7.223, -2.112], [0.0, 0.0, -2.112], [2.085, 3.612, -2.112], [4.17, 7.223, -2.112], [-8.341, 4.816, -1.277], [4.17, 4.816, -1.277], [-4.17, 4.816, -1.277], [-2.085, 8.427, -1.277], [-2.085, 1.204, -1.277], [0.0, 4.816, -1.277], [2.085, 8.427, -1.277], [-8.341, 4.816, 1.277], [4.17, 4.816, 1.277], [-4.17, 4.816, 1.277], [-2.085, 8.427, 1.277], [-2.085, 1.204, 1.277], [0.0, 4.816, 1.277], [2.085, 8.427, 1.277], [-6.256, 3.612, 2.112], [-4.17, 7.223, 2.112], [-2.085, 3.612, 2.112], [0.0, 7.223, 2.112], [0.0, 0.0, 2.112], [2.085, 3.612, 2.112], [4.17, 7.223, 2.112], [-6.256, 3.612, 4.666], [-4.17, 7.223, 4.666], [-2.085, 3.612, 4.666], [0.0, 7.223, 4.666], [0.0, 0.0, 4.666], [2.085, 3.612, 4.666], [4.17, 7.223, 4.666], [-8.341, 4.816, 5.5], [4.17, 4.816, 5.5], [-4.17, 4.816, 5.5], [-2.085, 8.427, 5.5], [-2.085, 1.204, 5.5], [0.0, 4.816, 5.5], [2.085, 8.427, 5.5], [3.995, 4.691, 8.032], [-2.079, 8.503, 8.034], [0.112, 4.712, 8.051], [-2.075, 1.134, 8.043], [2.055, 8.476, 8.052], [-4.196, 4.783, 8.069], [-8.352, 4.906, 8.131], [-4.186, 7.263, 8.736], [4.126, 7.148, 8.739], [-0.026, 7.187, 8.775], [-2.072, 3.569, 8.768], [-6.271, 3.61, 8.957], [-0.013, 0.012, 9.0], [2.063, 3.604, 9.124], [-3.822, 7.331, 11.189], [4.21, 7.081, 11.214], [0.043, 7.162, 11.269], [-2.15, 3.444, 11.279], [-0.134, 0.224, 11.591], [-6.174, 3.736, 11.58], [-3.996, 4.991, 12.021], [2.114, 8.33, 12.146], [-8.322, 4.932, 12.12], [-1.845, 8.52, 12.323], [-0.215, 4.848, 12.316], [-2.39, 1.187, 12.345], [4.794, 4.918, 12.701], [2.078, 3.653, 13.203], [-1.264, 5.364, 14.224], [-3.576, 5.133, 14.248], [-2.147, 9.807, 14.27], [2.435, 7.652, 14.24], [-9.034, 4.83, 14.253], [-2.216, 7.388, 14.319], [3.323, 5.603, 14.341], [-4.148, 8.734, 14.378], [4.769, 8.027, 14.441], [-0.41, 2.431, 14.455], [-5.461, 3.957, 14.516], [-4.915, 2.122, 15.737], [1.725, 5.024, 15.819], [-0.989, 8.62, 15.846], [0.091, 0.516, 15.902], [-0.138, 6.49, 15.892], [-3.655, 6.777, 15.902], [2.488, 2.306, 15.886], [-0.384, 4.057, 15.956], [-5.641, 5.745, 15.977], [-2.71, 4.062, 15.997], [6.454, 6.698, 16.026], [1.285, 8.53, 16.006], [-1.843, 1.98, 16.072], [-7.066, 3.807, 16.05], [4.189, 6.724, 16.112], [4.984, 4.632, 16.176], [-3.756, 2.8, 17.648], [-8.946, 4.615, 17.692], [-2.159, 7.331, 17.634], [3.066, 5.481, 17.724], [3.243, 7.959, 17.786], [-1.947, 9.773, 17.731], [-3.545, 5.271, 17.762], [1.662, 3.472, 17.671], [-0.347, 2.465, 17.743], [-5.586, 4.263, 17.749], [1.223, 6.95, 17.672], [-3.95, 8.782, 17.763], [5.614, 7.976, 17.776], [0.384, 9.772, 17.706], [-1.161, 5.308, 17.682], [-6.438, 6.98, 17.736], [-2.709, 4.024, 19.464], [2.468, 2.218, 19.462], [-1.163, 8.514, 19.457], [4.073, 6.707, 19.486], [-5.131, 2.341, 19.454], [0.103, 0.52, 19.465], [-3.539, 6.84, 19.462], [1.648, 5.034, 19.454], [-1.757, 1.998, 19.49], [-6.997, 3.793, 19.499], [-0.197, 6.497, 19.452], [5.025, 4.68, 19.454], [-0.358, 4.043, 19.466], [-5.57, 5.828, 19.504], [1.201, 8.534, 19.469], [6.441, 6.734, 19.52], [-3.705, 2.794, 21.209], [-8.927, 4.589, 21.229], [-2.152, 7.303, 21.236], [3.066, 5.483, 21.214], [3.214, 7.964, 21.207], [-1.997, 9.766, 21.225], [-3.546, 5.261, 21.226], [1.668, 3.453, 21.217], [-0.326, 2.447, 21.218], [-5.545, 4.252, 21.222], [1.208, 6.946, 21.211], [-4.0, 8.742, 21.233], [5.564, 7.991, 21.22], [0.34, 9.767, 21.212], [-1.195, 5.269, 21.218], [-6.397, 7.073, 21.235], [-2.713, 4.037, 22.988], [2.484, 2.218, 22.975], [-1.148, 8.565, 23.015], [4.022, 6.729, 22.966], [-5.128, 2.347, 22.956], [0.092, 0.472, 22.998], [-3.547, 6.831, 23.004], [1.634, 5.029, 22.966], [-1.746, 1.986, 22.943], [-6.984, 3.801, 22.934], [-0.235, 6.51, 22.955], [5.02, 4.705, 22.982], [-0.352, 4.025, 22.969], [-5.554, 5.826, 22.979], [1.211, 8.539, 22.929], [6.395, 6.755, 22.952]]}}], "notes_on_the_results": {"notes": ["in cells 1 and 2 the two interfaces together are rich in the semiconductor's anions, as the search could choose among a face's endings and add atoms; a real contact with fewer to draw on could have another barrier", "the chemical potentials given are in the middle of the range that the two crystals allow; the search could add or remove atoms at those, as if from a reservoir, and the interface energy includes what that gained; had the two crystals been their only source, with pure elements left over, the same cells would give about 2.2 J/m², or less if those elements reacted in turn", "the calculated gap is 0.2 to 0.4 eV narrower than the measured one"]}, "run_times": ["structure search with the learned potential PET-MAD, 4 runs (201 to 259 atoms): 1,102 to 1,481 s each on 16 vCPUs (AMD EPYC, Intel Xeon).", "r²SCAN relaxation in our DFT code (259 atoms): 497 s on 60 vCPUs (AMD EPYC).", "r²SCAN single point in our DFT code (259 atoms): 1,672 s on 60 vCPUs (AMD EPYC).", "r²SCAN relaxation in our DFT code (228 atoms): 339 s on 16 vCPUs (AMD EPYC).", "r²SCAN single point in our DFT code (228 atoms): 339 s on 60 vCPUs (AMD EPYC)."]}